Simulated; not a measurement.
{"formula": "Na5Tb4Si4O16F", "space_group": "I-4", "property": "vacancy", "of": {"defect": "Na vacancy", "site": ["Na", "2a", 0, 0, 0], "charge": 0}, "method": {"name": "r²SCAN supercell, relaxed in a fixed cell", "program": "our DFT code", "known_error": "In 25 pure metals the vacancy's energy was 0.3 eV from the measured one on average and up to 1.1 eV off, and five vacancies other than O's in compounds with a gap were 0.2 to 1.1 eV too low; no alloy or metallic compound was checked, and of magnetic compounds only two oxides, whose O vacancies were 0.3 and 0.9 eV too high."}, "notes": ["It is in a supercell of 90 atoms that repeats every 11.5 Å.", "The 4f electrons of Tb are held in the core, so a vacancy's electrons or holes can't change their number here. If they do in the real crystal, the vacancy takes less energy.", "In the compound the chemical potential of Na is at most its element's, and wherever it is lower, the vacancy costs less by as much.", "Only the neutral defect was calculated, though in a crystal with a gap a charged one may cost less.", "An element's sites are numbered in the order in which the structure lists them.", "The remaining notes are on the crystal's structure and ground state.", "Tb is calculated as trivalent, with its 4f electrons held in the core, so their moment and levels are left out. Its PAW file is pslibrary's, regenerated with an added f projector that was set by agreement with VASP.", "Tb's filled 4f level can really lie above the anions' bands, and narrow the gap greatly.", "The gap in r²SCAN is usually too narrow, unless a real 4f level lies inside it."], "caution": "Some of these results are doubtful; see the notes after them.", "values": {"formation_energy_with_its_atom_put_in_its_element_eV": 4.82, "the_same_with_no_atom_moved_eV": 5.21, "element_as": "bcc Na (space group Im-3m)", "change_of_net_moment_without_4f_moments_muB": 1.0}, "structure": {"cell": {"a": 11.59, "c": 5.411}, "sites": [["Na", "2a", 0, 0, 0], ["Na", "8g", 0.0891, 0.3945, 0.4889], ["Tb", "8g", 0.1157, 0.8177, 0.4761], ["Si", "8g", 0.1036, 0.2471, 0.9891], ["O", "8g", 0.0339, 0.208, 0.7416], ["O", "8g", 0.0486, 0.1853, 0.2313], ["O", "8g", 0.1092, 0.3869, 0.0191], ["O", "8g", 0.2032, 0.7644, 0.0657], ["F", "2b", 0, 0, 0.5]], "relaxed_in": "r²SCAN", "starting_structure": "a calculated one from the Materials Project"}, "ground_state": {"method": "r²SCAN", "program": "our DFT code", "energy_above_hull_meV_per_atom": 0, "magnetic_order_without_4f_moments": "none"}, "notes_on_the_results": {"notes": ["Of the sites that DFT relaxed, the cheapest is Na1.", "Relaxing moves the nearest atoms: 8 O by 0.11 Å outwards on average; 2 F by 0.01 Å inwards.", "The crystal's gap in r²SCAN is 5.62 eV, and the vacancy leaves 1.0 holes in the valence band or near it. Electrons or holes crowd the band of so small a cell, and an estimate of that, 0.03 eV, has been taken off the energy.", "Many real oxides, nitrides and halides trap a hole on one or two anions beside a cation's vacancy, and a functional without exact exchange tends to spread it. So such a vacancy's empty levels may lie much deeper in the gap, and nothing here shows that it is a shallow acceptor.", "A learned potential (PET-OMat) gave DFT its first guesses, and found no other low minimum by pushing the atoms around this vacancy. Also relaxed: Na2, 0.03 eV higher (its largest move is O's 0.30 Å)."]}, "run_times": {"this_property": ["The learned potential PET-OMat, relaxations of a supercell with a vacancy (89 atoms, 2 defect positions): 2.6 min on 16 vCPUs (AMD EPYC).", "Our DFT code, r²SCAN relaxation in a fixed cell, 7 runs (2×2×2 k-mesh): from 18 s (89 atoms, 4 steps) to 2.3 min (89 atoms, spin-polarised, 13 steps) on 16 vCPUs, summing to 6.8 min.", "Our DFT code, r²SCAN single point, 11 runs (89 atoms, spin-polarised): from 16 s (2×2×2 k-mesh) to 99 s (16 k-points) on 16 vCPUs, summing to 8.9 min.", "Our DFT code, r²SCAN single point, 2 runs (30 atoms): 18 s (24 k-points) and 25 s (48 k-points) on 4 vCPUs (Intel Xeon).", "Together these used 4.9 vCPU-hours.", "Its runs, timed or not, include those on the perfect crystal, but not any shared ones behind its element's energy."]}}